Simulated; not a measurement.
{"material": "amorphous Lu₀.₉Ti₀.₁O₁.₅₅ on GaN", "family": "amorphous insulators on GaN and silicon carbide", "design": {"channel": "GaN", "host": "Lu", "guest": "Ti", "share": 0.1, "nitrogen": 0}, "what": "one periodic stack of amorphous Lu₀.₉Ti₀.₁O₁.₅₅ and GaN(0001), with two interfaces", "formula": "Ga120Lu36Ti4H18N120O71", "method": "Quenched from the melt with the learned potential PET-MAD, and partly relaxed in r²SCAN with the channel's inner planes held. The barriers use this stack's line-up, HSE06 edges for the channel, and dielectric-dependent PBE0 edges for the vibrating glass. The channel is two mirrored halves, whose backs are capped with hydrogen and face each other across a gap.", "check_against_measurements": {"summary": "Barriers for holes were compared with 18 photoemission values from three groups, mostly of simple oxides on GaN. A change of insulator within one group's values was 0.63 eV off, against 1.03 eV for predicting no change, but among the metal oxides alone it was hardly better than predicting no change. Barriers for electrons failed the same check (1.6 eV off, no better than no change), and oxynitrides, the interface's own dipole and the other properties are unchecked.", "properties": {"barrier for holes": {"bar": "missed, with an error in a change of 0.63 eV, where 0.5 was allowed and predicting no change gives 1.03", "least_change_taken_as_resolved": "0.65 eV"}}, "failed": {"barrier for electrons": "an error in a change of 1.63 eV, against a bar of 0.50 and 1.60 for predicting no change"}}, "known_limit": "Against 12 measured cases on GaN and SiC, ten of this method's conduction edges were within about 0.8 eV, as often high as low. MgO's was about 3 eV too low, and that of an oxide of Al and Ti 1.5 eV too high. So a change in the barrier for electrons between insulators was no better than predicting none.", "caveats": ["By our own rule, a cell is partly crystallised if its cations' strongest Bragg peak is over half a perfect crystal's. Glassy ones have 0.15 to 0.4 of it, and some lie between.", "The hybrid's gaps of these glasses can miss those of real films by about 2 eV either way. Silica's is 9.9 eV against a measured 8.9 (Afanas'ev and Stesmans, 2000), and MgO's barriers on GaN are 2.3 eV for holes and 0.1 for electrons, against a measured 1.2 and 2.8 (Supardan and colleagues, 2019)."], "quench_ps": 13.8, "partly_crystallised": false, "strongest_bragg_peak_of_the_cations": 0.364, "barriers_ev": {"electrons": 1.165, "holes": 1.347}, "r2scan_gap_at_one_k_point_ev": 2.393, "largest_force_left_ev_angstrom": 0.484, "structure_from_learned_potential": {"lattice_angstrom": [[9.567, 5.524, 0.0], [-9.567, 5.524, 0.0], [0.0, 0.0, 45.071]], "sites_fractional": [["Ga", 0.9933, 0.4934, 0.6226], ["Ga", 0.1575, 0.8265, 0.6216], ["Ga", 0.9926, 0.9925, 0.6241], ["Ga", 0.1592, 0.3293, 0.6211], ["Ga", 0.3297, 0.6675, 0.6212], ["Ga", 0.3264, 0.1636, 0.6226], ["Ga", 0.4937, 0.4988, 0.6236], ["Ga", 0.6555, 0.8244, 0.6196], ["Ga", 0.4928, 0.9971, 0.6231], ["Ga", 0.6613, 0.3295, 0.6233], ["Ga", 0.8252, 0.6604, 0.6226], ["Ga", 0.8238, 0.1592, 0.6205], ["N", 0.1603, 0.6614, 0.6081], ["N", 0.3254, 0.9958, 0.6086], ["N", 0.158, 0.16, 0.6085], ["N", 0.3288, 0.4987, 0.6084], ["N", 0.4934, 0.8337, 0.607], ["N", 0.4944, 0.3322, 0.6093], ["N", 0.6596, 0.659, 0.6075], ["N", 0.8269, 0.9929, 0.6083], ["N", 0.6586, 0.163, 0.608], ["N", 0.8282, 0.4954, 0.6085], ["N", 0.992, 0.8276, 0.6082], ["N", 0.9915, 0.327, 0.6075], ["Ga", 0.1657, 0.6659, 0.5648], ["Ga", 0.3326, 0.9996, 0.5652], ["Ga", 0.1653, 0.1651, 0.5651], ["Ga", 0.3335, 0.5, 0.5649], ["Ga", 0.4991, 0.834, 0.5642], ["Ga", 0.4995, 0.3335, 0.5655], ["Ga", 0.6659, 0.665, 0.5645], ["Ga", 0.8335, 0.9993, 0.5649], ["Ga", 0.6654, 0.1663, 0.5649], ["Ga", 0.8328, 0.4994, 0.5652], ["Ga", 0.9989, 0.8329, 0.565], ["Ga", 0.999, 0.3329, 0.5645], ["N", 0.0, 0.5, 0.5507], ["N", 0.1667, 0.8333, 0.5507], ["N", 0.0, 0.0, 0.5507], ["N", 0.1667, 0.3333, 0.5507], ["N", 0.3333, 0.6667, 0.5507], ["N", 0.3333, 0.1667, 0.5507], ["N", 0.5, 0.5, 0.5507], ["N", 0.6667, 0.8333, 0.5507], ["N", 0.5, 0.0, 0.5507], ["N", 0.6667, 0.3333, 0.5507], ["N", 0.8333, 0.6667, 0.5507], ["N", 0.8333, 0.1667, 0.5507], ["Ga", 0.0, 0.5, 0.5073], ["Ga", 0.1667, 0.8333, 0.5073], ["Ga", 0.0, 0.0, 0.5073], ["Ga", 0.1667, 0.3333, 0.5073], ["Ga", 0.3333, 0.6667, 0.5073], ["Ga", 0.3333, 0.1667, 0.5073], ["Ga", 0.5, 0.5, 0.5073], ["Ga", 0.6667, 0.8333, 0.5073], ["Ga", 0.5, 0.0, 0.5073], ["Ga", 0.6667, 0.3333, 0.5073], ["Ga", 0.8333, 0.6667, 0.5073], ["Ga", 0.8333, 0.1667, 0.5073], ["N", 0.1667, 0.6667, 0.4931], ["N", 0.3333, 1.0, 0.4931], ["N", 0.1667, 0.1667, 0.4931], ["N", 0.3333, 0.5, 0.4931], ["N", 0.5, 0.8333, 0.4931], ["N", 0.5, 0.3333, 0.4931], ["N", 0.6667, 0.6667, 0.4931], ["N", 0.8333, 1.0, 0.4931], ["N", 0.6667, 0.1667, 0.4931], ["N", 0.8333, 0.5, 0.4931], ["N", 0.0, 0.8333, 0.4931], ["N", 1.0, 0.3333, 0.4931], ["Ga", 0.1667, 0.6667, 0.4496], ["Ga", 0.3333, 1.0, 0.4496], ["Ga", 0.1667, 0.1667, 0.4496], ["Ga", 0.3333, 0.5, 0.4496], ["Ga", 0.5, 0.8333, 0.4496], ["Ga", 0.5, 0.3333, 0.4496], ["Ga", 0.6667, 0.6667, 0.4496], ["Ga", 0.8333, 1.0, 0.4496], ["Ga", 0.6667, 0.1667, 0.4496], ["Ga", 0.8333, 0.5, 0.4496], ["Ga", 0.0, 0.8333, 0.4496], ["Ga", 1.0, 0.3333, 0.4496], ["N", 0.0, 0.5, 0.4354], ["N", 0.1667, 0.8333, 0.4354], ["N", 0.0, 0.0, 0.4354], ["N", 0.1667, 0.3333, 0.4354], ["N", 0.3333, 0.6667, 0.4354], ["N", 0.3333, 0.1667, 0.4354], ["N", 0.5, 0.5, 0.4354], ["N", 0.6667, 0.8333, 0.4354], ["N", 0.5, 0.0, 0.4354], ["N", 0.6667, 0.3333, 0.4354], ["N", 0.8333, 0.6667, 0.4354], ["N", 0.8333, 0.1667, 0.4354], ["Ga", 0.0, 0.5, 0.392], ["Ga", 0.1667, 0.8333, 0.392], ["Ga", 0.0, 0.0, 0.392], ["Ga", 0.1667, 0.3333, 0.392], ["Ga", 0.3333, 0.6667, 0.392], ["Ga", 0.3333, 0.1667, 0.392], ["Ga", 0.5, 0.5, 0.392], ["Ga", 0.6667, 0.8333, 0.392], ["Ga", 0.5, 0.0, 0.392], ["Ga", 0.6667, 0.3333, 0.392], ["Ga", 0.8333, 0.6667, 0.392], ["Ga", 0.8333, 0.1667, 0.392], ["N", 0.1667, 0.6667, 0.3778], ["N", 0.3333, 1.0, 0.3778], ["N", 0.1667, 0.1667, 0.3778], ["N", 0.3333, 0.5, 0.3778], ["N", 0.5, 0.8333, 0.3778], ["N", 0.5, 0.3333, 0.3778], ["N", 0.6667, 0.6667, 0.3778], ["N", 0.8333, 1.0, 0.3778], ["N", 0.6667, 0.1667, 0.3778], ["N", 0.8333, 0.5, 0.3778], ["N", 0.0, 0.8333, 0.3778], ["N", 1.0, 0.3333, 0.3778], ["H", 0.3333, 1.0, 0.3552], ["H", 0.1667, 0.1667, 0.3552], ["H", 0.3333, 0.5, 0.3552], ["H", 0.5, 0.8333, 0.3552], ["H", 0.6667, 0.6667, 0.3552], ["H", 0.6667, 0.1667, 0.3552], ["H", 0.8333, 0.5, 0.3552], ["H", 0.0, 0.8333, 0.3552], ["H", 1.0, 0.3333, 0.3552], ["Ga", 0.0072, 0.5114, 0.9981], ["Ga", 0.1762, 0.8442, 0.9974], ["Ga", 0.0035, 0.009, 0.9983], ["Ga", 0.1685, 0.3418, 0.0001], ["Ga", 0.3357, 0.6713, 0.001], ["Ga", 0.3388, 0.1777, 0.0007], ["Ga", 0.5033, 0.5067, 0.9983], ["Ga", 0.6707, 0.8412, 0.9973], ["Ga", 0.5053, 0.0047, 0.0008], ["Ga", 0.6684, 0.3372, 0.0013], ["Ga", 0.8347, 0.672, 0.0081], ["Ga", 0.8381, 0.1751, 0.0008], ["N", 0.1696, 0.6762, 0.0138], ["N", 0.3375, 0.008, 0.014], ["N", 0.1683, 0.173, 0.0141], ["N", 0.3374, 0.505, 0.0144], ["N", 0.505, 0.8367, 0.0143], ["N", 0.505, 0.3423, 0.0149], ["N", 0.6697, 0.6762, 0.0143], ["N", 0.8359, 0.0049, 0.0136], ["N", 0.6701, 0.1717, 0.015], ["N", 0.839, 0.5063, 0.0146], ["N", 0.0049, 0.8407, 0.0127], ["N", 0.0033, 0.3445, 0.0144], ["Ga", 0.1668, 0.6678, 0.0571], ["Ga", 0.3339, 0.0009, 0.0573], ["Ga", 0.1669, 0.1677, 0.0573], ["Ga", 0.3339, 0.5003, 0.0574], ["Ga", 0.501, 0.8337, 0.0574], ["Ga", 0.5004, 0.3346, 0.0577], ["Ga", 0.6645, 0.6678, 0.0581], ["Ga", 0.8333, 1.0, 0.057], ["Ga", 0.667, 0.1667, 0.0579], ["Ga", 0.8345, 0.4989, 0.0584], ["Ga", 0.0033, 0.8367, 0.0578], ["Ga", 0.0007, 0.335, 0.0575], ["N", 0.0, 0.5, 0.0718], ["N", 0.1667, 0.8333, 0.0718], ["N", 0.0, 0.0, 0.0718], ["N", 0.1667, 0.3333, 0.0718], ["N", 0.3333, 0.6667, 0.0718], ["N", 0.3333, 0.1667, 0.0718], ["N", 0.5, 0.5, 0.0718], ["N", 0.6667, 0.8333, 0.0718], ["N", 0.5, 0.0, 0.0718], ["N", 0.6667, 0.3333, 0.0718], ["N", 0.8333, 0.6667, 0.0718], ["N", 0.8333, 0.1667, 0.0718], ["Ga", 0.0, 0.5, 0.1152], ["Ga", 0.1667, 0.8333, 0.1152], ["Ga", 0.0, 0.0, 0.1152], ["Ga", 0.1667, 0.3333, 0.1152], ["Ga", 0.3333, 0.6667, 0.1152], ["Ga", 0.3333, 0.1667, 0.1152], ["Ga", 0.5, 0.5, 0.1152], ["Ga", 0.6667, 0.8333, 0.1152], ["Ga", 0.5, 0.0, 0.1152], ["Ga", 0.6667, 0.3333, 0.1152], ["Ga", 0.8333, 0.6667, 0.1152], ["Ga", 0.8333, 0.1667, 0.1152], ["N", 0.1667, 0.6667, 0.1295], ["N", 0.3333, 1.0, 0.1295], ["N", 0.1667, 0.1667, 0.1295], ["N", 0.3333, 0.5, 0.1295], ["N", 0.5, 0.8333, 0.1295], ["N", 0.5, 0.3333, 0.1295], ["N", 0.6667, 0.6667, 0.1295], ["N", 0.8333, 1.0, 0.1295], ["N", 0.6667, 0.1667, 0.1295], ["N", 0.8333, 0.5, 0.1295], ["N", 0.0, 0.8333, 0.1295], ["N", 1.0, 0.3333, 0.1295], ["Ga", 0.1667, 0.6667, 0.1729], ["Ga", 0.3333, 1.0, 0.1729], ["Ga", 0.1667, 0.1667, 0.1729], ["Ga", 0.3333, 0.5, 0.1729], ["Ga", 0.5, 0.8333, 0.1729], ["Ga", 0.5, 0.3333, 0.1729], ["Ga", 0.6667, 0.6667, 0.1729], ["Ga", 0.8333, 1.0, 0.1729], ["Ga", 0.6667, 0.1667, 0.1729], ["Ga", 0.8333, 0.5, 0.1729], ["Ga", 0.0, 0.8333, 0.1729], ["Ga", 1.0, 0.3333, 0.1729], ["N", 0.0, 0.5, 0.1871], ["N", 0.1667, 0.8333, 0.1871], ["N", 0.0, 0.0, 0.1871], ["N", 0.1667, 0.3333, 0.1871], ["N", 0.3333, 0.6667, 0.1871], ["N", 0.3333, 0.1667, 0.1871], ["N", 0.5, 0.5, 0.1871], ["N", 0.6667, 0.8333, 0.1871], ["N", 0.5, 0.0, 0.1871], ["N", 0.6667, 0.3333, 0.1871], ["N", 0.8333, 0.6667, 0.1871], ["N", 0.8333, 0.1667, 0.1871], ["Ga", 0.0, 0.5, 0.2305], ["Ga", 0.1667, 0.8333, 0.2305], ["Ga", 0.0, 0.0, 0.2305], ["Ga", 0.1667, 0.3333, 0.2305], ["Ga", 0.3333, 0.6667, 0.2305], ["Ga", 0.3333, 0.1667, 0.2305], ["Ga", 0.5, 0.5, 0.2305], ["Ga", 0.6667, 0.8333, 0.2305], ["Ga", 0.5, 0.0, 0.2305], ["Ga", 0.6667, 0.3333, 0.2305], ["Ga", 0.8333, 0.6667, 0.2305], ["Ga", 0.8333, 0.1667, 0.2305], ["N", 0.1667, 0.6667, 0.2447], ["N", 0.3333, 1.0, 0.2447], ["N", 0.1667, 0.1667, 0.2447], ["N", 0.3333, 0.5, 0.2447], ["N", 0.5, 0.8333, 0.2447], ["N", 0.5, 0.3333, 0.2447], ["N", 0.6667, 0.6667, 0.2447], ["N", 0.8333, 1.0, 0.2447], ["N", 0.6667, 0.1667, 0.2447], ["N", 0.8333, 0.5, 0.2447], ["N", 0.0, 0.8333, 0.2447], ["N", 1.0, 0.3333, 0.2447], ["H", 0.3333, 1.0, 0.2673], ["H", 0.1667, 0.1667, 0.2673], ["H", 0.3333, 0.5, 0.2673], ["H", 0.5, 0.8333, 0.2673], ["H", 0.6667, 0.6667, 0.2673], ["H", 0.6667, 0.1667, 0.2673], ["H", 0.8333, 0.5, 0.2673], ["H", 0.0, 0.8333, 0.2673], ["H", 1.0, 0.3333, 0.2673], ["O", 0.8082, 0.6456, 0.6636], ["Lu", 0.6585, 0.9322, 0.7511], ["O", 0.3156, 0.1603, 0.6635], ["Lu", 0.6582, 0.4761, 0.6928], ["O", 0.7641, 0.087, 0.7166], ["Lu", 0.6422, 0.1556, 0.6922], ["O", 0.6756, 0.8593, 0.9555], ["O", 0.619, 0.7918, 0.6594], ["O", 0.5011, 0.9924, 0.9606], ["O", 0.2073, 0.9227, 0.8484], ["O", 0.9605, 0.9289, 0.833], ["O", 0.2848, 0.5105, 0.7854], ["Lu", 0.9786, 0.295, 0.687], ["O", 0.2636, 0.1772, 0.8441], ["O", 0.4827, 0.5058, 0.6668], ["O", 0.0129, 0.5333, 0.9563], ["Lu", 0.9445, 0.548, 0.8698], ["Lu", 0.1612, 0.6238, 0.6913], ["O", 0.4477, 0.9482, 0.9014], ["O", 0.0016, 0.4798, 0.6632], ["O", 0.1769, 0.8651, 0.9566], ["Ti", 0.4641, 0.6556, 0.6861], ["O", 0.3417, 0.688, 0.6628], ["O", 0.1317, 0.2201, 0.7758], ["O", 0.8865, 0.7976, 0.8952], ["Lu", 0.6315, 0.4275, 0.8153], ["O", 0.7818, 0.1607, 0.9022], ["O", 0.7107, 0.2938, 0.7905], ["Lu", 0.61, 0.4403, 0.931], ["O", 0.2528, 0.0922, 0.9034], ["O", 0.2509, 0.9505, 0.7868], ["O", 0.583, 0.7772, 0.7142], ["O", 0.9187, 0.3797, 0.8389], ["Ti", 0.813, 0.7302, 0.7572], ["Lu", 0.7883, 0.9406, 0.8205], ["Ti", 0.8305, 0.2445, 0.8055], ["O", 0.6536, 0.7671, 0.8494], ["O", 0.5371, 0.5333, 0.9593], ["Lu", 0.3863, 0.5432, 0.869], ["O", 0.6945, 0.7847, 0.7789], ["Lu", 0.966, 0.788, 0.6909], ["Lu", 0.6047, 0.1209, 0.8748], ["O", 0.793, 0.5938, 0.8461], ["O", 0.4776, 0.4957, 0.8259], ["O", 0.174, 0.3776, 0.8447], ["O", 0.6589, 0.3246, 0.6642], ["Lu", 0.2875, 0.3, 0.6918], ["O", 0.0166, 0.4264, 0.8992], ["Lu", 0.0622, 0.8244, 0.8132], ["Lu", 0.1463, 0.3972, 0.7498], ["Lu", 0.3071, 0.8083, 0.8664], ["O", 0.299, 0.5424, 0.7104], ["O", 0.538, 0.2373, 0.9081], ["Lu", 0.0034, 0.713, 0.9309], ["O", 0.4398, 0.2693, 0.7903], ["O", 0.1428, 0.8112, 0.663], ["O", 0.6911, 0.3533, 0.9614], ["Lu", 0.1832, 0.2004, 0.9344], ["O", 0.8753, 0.885, 0.7233], ["O", 0.0899, 0.2315, 0.7172], ["O", 0.005, 0.0246, 0.9576], ["O", 0.463, 0.0415, 0.726], ["Lu", 0.9741, 0.2542, 0.8715], ["O", 0.4812, 0.0067, 0.6641], ["O", 0.341, 0.6672, 0.8371], ["O", 0.9792, 0.852, 0.771], ["O", 0.2938, 0.3755, 0.9021], ["O", 0.9821, 0.3851, 0.7816], ["Lu", 0.8474, 0.4491, 0.7522], ["O", 0.3478, 0.1981, 0.96], ["Lu", 0.0695, 0.0604, 0.7454], ["O", 0.3573, 0.6685, 0.8997], ["O", 0.0125, 0.4518, 0.7227], ["Lu", 0.3052, 0.989, 0.6877], ["Lu", 0.4054, 0.2774, 0.8795], ["O", 0.151, 0.3257, 0.6614], ["Lu", 0.1961, 0.5153, 0.9301], ["O", 0.4614, 0.8256, 0.7726], ["Lu", 0.8395, 0.3414, 0.9331], ["Lu", 0.8436, 0.0338, 0.9329], ["Lu", 0.0814, 0.988, 0.8736], ["Lu", 0.3806, 0.0832, 0.8225], ["O", 0.8324, 0.6217, 0.724], ["O", 0.2551, 0.1058, 0.7229], ["O", 0.3273, 0.6734, 0.9605], ["Lu", 0.4737, 0.6755, 0.8023], ["O", 0.4778, 0.9786, 0.8413], ["O", 0.7951, 0.0809, 0.7843], ["O", 0.7989, 0.1196, 0.8407], ["O", 0.1118, 0.7199, 0.8945], ["O", 0.963, 0.9569, 0.6649], ["Ti", 0.7338, 0.6824, 0.8712], ["Lu", 0.3198, 0.8746, 0.7535], ["Lu", 0.1329, 0.511, 0.818], ["O", 0.4703, 0.3913, 0.72], ["O", 0.0805, 0.6589, 0.8315], ["Lu", 0.2791, 0.3164, 0.8099], ["O", 0.0097, 0.1133, 0.8983], ["O", 0.5537, 0.262, 0.8481], ["Lu", 0.3759, 0.0484, 0.9347], ["O", 0.5746, 0.5321, 0.8877], ["O", 0.1744, 0.7928, 0.7182], ["O", 0.1649, 0.3537, 0.9595], ["O", 0.8524, 0.1897, 0.9604], ["Lu", 0.7785, 0.9412, 0.6863], ["O", 0.7749, 0.5722, 0.7794], ["Lu", 0.4641, 0.2319, 0.7452], ["O", 0.8208, 0.5211, 0.9115], ["O", 0.8058, 0.1386, 0.6618], ["O", 0.676, 0.323, 0.7248], ["Lu", 0.4853, 0.8224, 0.9345]]}, "structure_after_r2scan": {"lattice_angstrom": [[9.567, 5.524, 0.0], [-9.567, 5.524, 0.0], [0.0, 0.0, 45.071]], "sites_fractional": [["Ga", 0.9944, 0.4907, 0.6232], ["Ga", 0.1583, 0.824, 0.622], ["Ga", 0.9938, 0.9902, 0.6241], ["Ga", 0.1607, 0.3272, 0.6214], ["Ga", 0.3307, 0.6652, 0.6212], ["Ga", 0.3272, 0.1606, 0.6228], ["Ga", 0.4948, 0.4961, 0.6238], ["Ga", 0.6561, 0.8221, 0.6192], ["Ga", 0.4939, 0.9951, 0.6232], ["Ga", 0.6622, 0.3269, 0.6235], ["Ga", 0.8255, 0.6579, 0.6227], ["Ga", 0.825, 0.1573, 0.6207], ["N", 0.1609, 0.6591, 0.6084], ["N", 0.3262, 0.9931, 0.6087], ["N", 0.1592, 0.158, 0.6086], ["N", 0.3301, 0.4966, 0.6085], ["N", 0.494, 0.8317, 0.607], ["N", 0.4953, 0.3296, 0.6095], ["N", 0.6604, 0.6565, 0.6075], ["N", 0.8281, 0.9908, 0.6082], ["N", 0.6598, 0.161, 0.6081], ["N", 0.8293, 0.4933, 0.6088], ["N", 0.9928, 0.8251, 0.6084], ["N", 0.993, 0.3251, 0.6077], ["Ga", 0.1657, 0.6656, 0.565], ["Ga", 0.3326, 0.9992, 0.5653], ["Ga", 0.1655, 0.165, 0.5653], ["Ga", 0.3336, 0.4997, 0.5651], ["Ga", 0.499, 0.834, 0.5643], ["Ga", 0.4997, 0.3333, 0.5657], ["Ga", 0.666, 0.6645, 0.5646], ["Ga", 0.8337, 0.9992, 0.5649], ["Ga", 0.6655, 0.1662, 0.565], ["Ga", 0.833, 0.4991, 0.5655], ["Ga", 0.999, 0.8325, 0.5652], ["Ga", 0.9993, 0.3328, 0.5648], ["N", 0.0, 0.5, 0.5507], ["N", 0.1667, 0.8333, 0.5507], ["N", 0.0, 0.0, 0.5507], ["N", 0.1667, 0.3333, 0.5507], ["N", 0.3333, 0.6667, 0.5507], ["N", 0.3333, 0.1667, 0.5507], ["N", 0.5, 0.5, 0.5507], ["N", 0.6667, 0.8333, 0.5507], ["N", 0.5, 0.0, 0.5507], ["N", 0.6667, 0.3333, 0.5507], ["N", 0.8333, 0.6667, 0.5507], ["N", 0.8333, 0.1667, 0.5507], ["Ga", 0.0, 0.5, 0.5073], ["Ga", 0.1667, 0.8333, 0.5073], ["Ga", 0.0, 0.0, 0.5073], ["Ga", 0.1667, 0.3333, 0.5073], ["Ga", 0.3333, 0.6667, 0.5073], ["Ga", 0.3333, 0.1667, 0.5073], ["Ga", 0.5, 0.5, 0.5073], ["Ga", 0.6667, 0.8333, 0.5073], ["Ga", 0.5, 0.0, 0.5073], ["Ga", 0.6667, 0.3333, 0.5073], ["Ga", 0.8333, 0.6667, 0.5073], ["Ga", 0.8333, 0.1667, 0.5073], ["N", 0.1667, 0.6667, 0.4931], ["N", 0.3333, 1.0, 0.4931], ["N", 0.1667, 0.1667, 0.4931], ["N", 0.3333, 0.5, 0.4931], ["N", 0.5, 0.8333, 0.4931], ["N", 0.5, 0.3333, 0.4931], ["N", 0.6667, 0.6667, 0.4931], ["N", 0.8333, 1.0, 0.4931], ["N", 0.6667, 0.1667, 0.4931], ["N", 0.8333, 0.5, 0.4931], ["N", 0.0, 0.8333, 0.4931], ["N", 1.0, 0.3333, 0.4931], ["Ga", 0.1667, 0.6667, 0.4496], ["Ga", 0.3333, 1.0, 0.4496], ["Ga", 0.1667, 0.1667, 0.4496], ["Ga", 0.3333, 0.5, 0.4496], ["Ga", 0.5, 0.8333, 0.4496], ["Ga", 0.5, 0.3333, 0.4496], ["Ga", 0.6667, 0.6667, 0.4496], ["Ga", 0.8333, 1.0, 0.4496], ["Ga", 0.6667, 0.1667, 0.4496], ["Ga", 0.8333, 0.5, 0.4496], ["Ga", 0.0, 0.8333, 0.4496], ["Ga", 1.0, 0.3333, 0.4496], ["N", 0.0, 0.5, 0.4354], ["N", 0.1667, 0.8333, 0.4354], ["N", 0.0, 0.0, 0.4354], ["N", 0.1667, 0.3333, 0.4354], ["N", 0.3333, 0.6667, 0.4354], ["N", 0.3333, 0.1667, 0.4354], ["N", 0.5, 0.5, 0.4354], ["N", 0.6667, 0.8333, 0.4354], ["N", 0.5, 0.0, 0.4354], ["N", 0.6667, 0.3333, 0.4354], ["N", 0.8333, 0.6667, 0.4354], ["N", 0.8333, 0.1667, 0.4354], ["Ga", 0.0, 0.5, 0.392], ["Ga", 0.1667, 0.8333, 0.392], ["Ga", 0.0, 0.0, 0.392], ["Ga", 0.1667, 0.3333, 0.392], ["Ga", 0.3333, 0.6667, 0.392], ["Ga", 0.3333, 0.1667, 0.392], ["Ga", 0.5, 0.5, 0.392], ["Ga", 0.6667, 0.8333, 0.392], ["Ga", 0.5, 0.0, 0.392], ["Ga", 0.6667, 0.3333, 0.392], ["Ga", 0.8333, 0.6667, 0.392], ["Ga", 0.8333, 0.1667, 0.392], ["N", 0.1667, 0.6667, 0.3778], ["N", 0.3333, 1.0, 0.3778], ["N", 0.1667, 0.1667, 0.3778], ["N", 0.3333, 0.5, 0.3778], ["N", 0.5, 0.8333, 0.3778], ["N", 0.5, 0.3333, 0.3778], ["N", 0.6667, 0.6667, 0.3778], ["N", 0.8333, 1.0, 0.3778], ["N", 0.6667, 0.1667, 0.3778], ["N", 0.8333, 0.5, 0.3778], ["N", 0.0, 0.8333, 0.3778], ["N", 1.0, 0.3333, 0.3778], ["H", 0.3333, 1.0, 0.3552], ["H", 0.1667, 0.1667, 0.3552], ["H", 0.3333, 0.5, 0.3552], ["H", 0.5, 0.8333, 0.3552], ["H", 0.6667, 0.6667, 0.3552], ["H", 0.6667, 0.1667, 0.3552], ["H", 0.8333, 0.5, 0.3552], ["H", 0.0, 0.8333, 0.3552], ["H", 1.0, 0.3333, 0.3552], ["Ga", 0.0042, 0.5088, 0.9985], ["Ga", 0.1749, 0.8407, 0.9975], ["Ga", 0.0075, 0.0102, 0.9989], ["Ga", 0.1707, 0.3426, 0.9981], ["Ga", 0.3355, 0.6709, 0.0014], ["Ga", 0.3419, 0.1763, 0.0003], ["Ga", 0.5047, 0.5076, 0.9988], ["Ga", 0.6738, 0.8408, 0.998], ["Ga", 0.5074, 0.0017, 0.0009], ["Ga", 0.6672, 0.3376, 0.0008], ["Ga", 0.8347, 0.6707, 0.0083], ["Ga", 0.8384, 0.1754, 0.0005], ["N", 0.1686, 0.6738, 0.0142], ["N", 0.3388, 0.0056, 0.0137], ["N", 0.1728, 0.1757, 0.0136], ["N", 0.3372, 0.5042, 0.0141], ["N", 0.5066, 0.8347, 0.0147], ["N", 0.5047, 0.3422, 0.015], ["N", 0.6707, 0.6757, 0.0148], ["N", 0.8387, 0.0063, 0.0136], ["N", 0.6704, 0.1719, 0.0147], ["N", 0.8375, 0.5046, 0.0149], ["N", 0.0053, 0.84, 0.0129], ["N", 0.0056, 0.3434, 0.0138], ["Ga", 0.1666, 0.6676, 0.0571], ["Ga", 0.3342, 0.0008, 0.057], ["Ga", 0.1679, 0.1689, 0.0569], ["Ga", 0.3333, 0.4997, 0.0571], ["Ga", 0.5011, 0.8333, 0.0575], ["Ga", 0.5003, 0.3345, 0.0576], ["Ga", 0.6645, 0.6678, 0.0582], ["Ga", 0.8336, 0.0004, 0.0569], ["Ga", 0.667, 0.1669, 0.0576], ["Ga", 0.8341, 0.4984, 0.0584], ["Ga", 0.0034, 0.8367, 0.0577], ["Ga", 0.0015, 0.3349, 0.057], ["N", 0.0, 0.5, 0.0718], ["N", 0.1667, 0.8333, 0.0718], ["N", 0.0, 0.0, 0.0718], ["N", 0.1667, 0.3333, 0.0718], ["N", 0.3333, 0.6667, 0.0718], ["N", 0.3333, 0.1667, 0.0718], ["N", 0.5, 0.5, 0.0718], ["N", 0.6667, 0.8333, 0.0718], ["N", 0.5, 0.0, 0.0718], ["N", 0.6667, 0.3333, 0.0718], ["N", 0.8333, 0.6667, 0.0718], ["N", 0.8333, 0.1667, 0.0718], ["Ga", 0.0, 0.5, 0.1152], ["Ga", 0.1667, 0.8333, 0.1152], ["Ga", 0.0, 0.0, 0.1152], ["Ga", 0.1667, 0.3333, 0.1152], ["Ga", 0.3333, 0.6667, 0.1152], ["Ga", 0.3333, 0.1667, 0.1152], ["Ga", 0.5, 0.5, 0.1152], ["Ga", 0.6667, 0.8333, 0.1152], ["Ga", 0.5, 0.0, 0.1152], ["Ga", 0.6667, 0.3333, 0.1152], ["Ga", 0.8333, 0.6667, 0.1152], ["Ga", 0.8333, 0.1667, 0.1152], ["N", 0.1667, 0.6667, 0.1295], ["N", 0.3333, 1.0, 0.1295], ["N", 0.1667, 0.1667, 0.1295], ["N", 0.3333, 0.5, 0.1295], ["N", 0.5, 0.8333, 0.1295], ["N", 0.5, 0.3333, 0.1295], ["N", 0.6667, 0.6667, 0.1295], ["N", 0.8333, 1.0, 0.1295], ["N", 0.6667, 0.1667, 0.1295], ["N", 0.8333, 0.5, 0.1295], ["N", 0.0, 0.8333, 0.1295], ["N", 1.0, 0.3333, 0.1295], ["Ga", 0.1667, 0.6667, 0.1729], ["Ga", 0.3333, 1.0, 0.1729], ["Ga", 0.1667, 0.1667, 0.1729], ["Ga", 0.3333, 0.5, 0.1729], ["Ga", 0.5, 0.8333, 0.1729], ["Ga", 0.5, 0.3333, 0.1729], ["Ga", 0.6667, 0.6667, 0.1729], ["Ga", 0.8333, 1.0, 0.1729], ["Ga", 0.6667, 0.1667, 0.1729], ["Ga", 0.8333, 0.5, 0.1729], ["Ga", 0.0, 0.8333, 0.1729], ["Ga", 1.0, 0.3333, 0.1729], ["N", 0.0, 0.5, 0.1871], ["N", 0.1667, 0.8333, 0.1871], ["N", 0.0, 0.0, 0.1871], ["N", 0.1667, 0.3333, 0.1871], ["N", 0.3333, 0.6667, 0.1871], ["N", 0.3333, 0.1667, 0.1871], ["N", 0.5, 0.5, 0.1871], ["N", 0.6667, 0.8333, 0.1871], ["N", 0.5, 0.0, 0.1871], ["N", 0.6667, 0.3333, 0.1871], ["N", 0.8333, 0.6667, 0.1871], ["N", 0.8333, 0.1667, 0.1871], ["Ga", 0.0, 0.5, 0.2305], ["Ga", 0.1667, 0.8333, 0.2305], ["Ga", 0.0, 0.0, 0.2305], ["Ga", 0.1667, 0.3333, 0.2305], ["Ga", 0.3333, 0.6667, 0.2305], ["Ga", 0.3333, 0.1667, 0.2305], ["Ga", 0.5, 0.5, 0.2305], ["Ga", 0.6667, 0.8333, 0.2305], ["Ga", 0.5, 0.0, 0.2305], ["Ga", 0.6667, 0.3333, 0.2305], ["Ga", 0.8333, 0.6667, 0.2305], ["Ga", 0.8333, 0.1667, 0.2305], ["N", 0.1667, 0.6667, 0.2447], ["N", 0.3333, 1.0, 0.2447], ["N", 0.1667, 0.1667, 0.2447], ["N", 0.3333, 0.5, 0.2447], ["N", 0.5, 0.8333, 0.2447], ["N", 0.5, 0.3333, 0.2447], ["N", 0.6667, 0.6667, 0.2447], ["N", 0.8333, 1.0, 0.2447], ["N", 0.6667, 0.1667, 0.2447], ["N", 0.8333, 0.5, 0.2447], ["N", 0.0, 0.8333, 0.2447], ["N", 1.0, 0.3333, 0.2447], ["H", 0.3333, 1.0, 0.2673], ["H", 0.1667, 0.1667, 0.2673], ["H", 0.3333, 0.5, 0.2673], ["H", 0.5, 0.8333, 0.2673], ["H", 0.6667, 0.6667, 0.2673], ["H", 0.6667, 0.1667, 0.2673], ["H", 0.8333, 0.5, 0.2673], ["H", 0.0, 0.8333, 0.2673], ["H", 1.0, 0.3333, 0.2673], ["O", 0.8086, 0.6415, 0.6638], ["Lu", 0.6789, 0.9209, 0.7504], ["O", 0.317, 0.1524, 0.6635], ["Lu", 0.6631, 0.47, 0.6934], ["O", 0.7732, 0.084, 0.7163], ["Lu", 0.6456, 0.1487, 0.6926], ["O", 0.6874, 0.8553, 0.9563], ["O", 0.6212, 0.7867, 0.6588], ["O", 0.5087, 0.9773, 0.961], ["O", 0.2052, 0.899, 0.8491], ["O", 0.9532, 0.8889, 0.8356], ["O", 0.2997, 0.5018, 0.7868], ["Lu", 0.9825, 0.2876, 0.6878], ["O", 0.2692, 0.1538, 0.8429], ["O", 0.4851, 0.4985, 0.6669], ["O", 0.9987, 0.5267, 0.9574], ["Lu", 0.9433, 0.5252, 0.8716], ["Lu", 0.1655, 0.6157, 0.6918], ["O", 0.4484, 0.9226, 0.9018], ["O", 0.0034, 0.4735, 0.6636], ["O", 0.1748, 0.8549, 0.9567], ["Ti", 0.4675, 0.6503, 0.6855], ["O", 0.3425, 0.6804, 0.6626], ["O", 0.1487, 0.2158, 0.7761], ["O", 0.9109, 0.7955, 0.8947], ["Lu", 0.6465, 0.4101, 0.816], ["O", 0.7793, 0.1252, 0.9014], ["O", 0.7246, 0.2834, 0.789], ["Lu", 0.5912, 0.438, 0.9291], ["O", 0.2593, 0.0675, 0.9038], ["O", 0.2505, 0.907, 0.7879], ["O", 0.5852, 0.7741, 0.7133], ["O", 0.9234, 0.3617, 0.8387], ["Ti", 0.8323, 0.7245, 0.7585], ["Lu", 0.8082, 0.9304, 0.8172], ["Ti", 0.8438, 0.2341, 0.8045], ["O", 0.6637, 0.7633, 0.8442], ["O", 0.54, 0.5382, 0.9598], ["Lu", 0.4062, 0.5274, 0.8715], ["O", 0.707, 0.7684, 0.7785], ["Lu", 0.9669, 0.7825, 0.6907], ["Lu", 0.6092, 0.0865, 0.8731], ["O", 0.804, 0.5799, 0.8461], ["O", 0.4939, 0.4786, 0.8271], ["O", 0.1823, 0.3565, 0.8476], ["O", 0.6599, 0.3185, 0.6644], ["Lu", 0.2931, 0.2941, 0.6918], ["O", 0.9934, 0.3932, 0.9005], ["Lu", 0.0568, 0.7878, 0.8145], ["Lu", 0.1609, 0.3944, 0.7505], ["Lu", 0.3029, 0.7794, 0.8671], ["O", 0.3066, 0.5393, 0.711], ["O", 0.5634, 0.216, 0.9082], ["Lu", 0.9946, 0.7023, 0.9308], ["O", 0.4492, 0.2506, 0.7906], ["O", 0.1431, 0.8067, 0.6635], ["O", 0.6782, 0.3547, 0.9611], ["Lu", 0.2011, 0.2015, 0.9337], ["O", 0.8751, 0.8776, 0.7242], ["O", 0.0983, 0.2285, 0.7176], ["O", 0.0207, 0.0321, 0.9584], ["O", 0.4687, 0.0343, 0.7262], ["Lu", 0.9711, 0.2337, 0.8715], ["O", 0.4839, 0.0019, 0.6642], ["O", 0.3518, 0.6457, 0.8393], ["O", 0.9925, 0.8591, 0.7732], ["O", 0.364, 0.3605, 0.9031], ["O", 0.9979, 0.38, 0.7821], ["Lu", 0.8578, 0.4388, 0.7522], ["O", 0.3576, 0.1882, 0.9595], ["Lu", 0.0747, 0.0568, 0.7454], ["O", 0.351, 0.6377, 0.9014], ["O", 0.022, 0.4463, 0.7233], ["Lu", 0.3084, 0.9812, 0.6884], ["Lu", 0.4159, 0.2322, 0.8785], ["O", 0.1545, 0.3201, 0.6617], ["Lu", 0.169, 0.5233, 0.9312], ["O", 0.4876, 0.8235, 0.7738], ["Lu", 0.7982, 0.3098, 0.9305], ["Lu", 0.8549, 0.0321, 0.9345], ["Lu", 0.0906, 0.9813, 0.8731], ["Lu", 0.3792, 0.0526, 0.8212], ["O", 0.8414, 0.6155, 0.7246], ["O", 0.2596, 0.099, 0.723], ["O", 0.3233, 0.6713, 0.9611], ["Lu", 0.4903, 0.6684, 0.8047], ["O", 0.4718, 0.9476, 0.8409], ["O", 0.8225, 0.0769, 0.7821], ["O", 0.8039, 0.1001, 0.8391], ["O", 0.1155, 0.68, 0.8997], ["O", 0.9651, 0.9523, 0.6649], ["Ti", 0.7627, 0.6968, 0.8675], ["Lu", 0.3373, 0.8587, 0.7533], ["Lu", 0.1459, 0.4921, 0.8204], ["O", 0.4756, 0.3851, 0.7204], ["O", 0.0961, 0.6392, 0.8363], ["Lu", 0.2948, 0.3051, 0.8109], ["O", 0.0309, 0.1145, 0.899], ["O", 0.5688, 0.237, 0.8463], ["Lu", 0.3794, 0.0269, 0.9357], ["O", 0.6134, 0.5789, 0.8897], ["O", 0.1853, 0.7845, 0.7187], ["O", 0.1721, 0.3564, 0.9568], ["O", 0.847, 0.1864, 0.9601], ["Lu", 0.7807, 0.9357, 0.6855], ["O", 0.8172, 0.5762, 0.7823], ["Lu", 0.4688, 0.2229, 0.745], ["O", 0.8149, 0.5092, 0.9113], ["O", 0.8087, 0.1343, 0.6618], ["O", 0.6824, 0.3178, 0.7248], ["Lu", 0.4906, 0.8008, 0.9348]]}, "definitions": "The barrier for holes is the channel's valence edge less the insulator's, and that for electrons is the insulator's conduction edge less the channel's. By our own rule, the glass's valence edge passes over one filled level for every 20 anions, which in oxides usually puts it 0.2 to 0.7 eV under the highest, and with nitrogen can put it further. Its conduction edge passes over up to as many empty levels that are spread over fewer than ten atoms.", "run_times": ["r²SCAN and HSE06 on the channel's crystal (4 atoms): 11 s on 16 vCPUs (Intel Xeon).", "melt, quench and vibrations of the glass with PET-MAD, 6 runs (102 atoms): 1,221 to 1,552 s each on 4 vCPUs (AMD EPYC, Intel Xeon).", "r²SCAN relaxation of the glass in the DFT code, 6 runs (102 atoms): 172 to 1,055 s each on 16 vCPUs (AMD EPYC, Intel Xeon).", "levels of the glass in the DFT code, once with HSE06 and twice with dielectric-dependent PBE0, 6 runs (102 atoms): 502 to 1,461 s each on 16 vCPUs (AMD EPYC, Intel Xeon).", "melt and quench of the insulator on the channel with PET-MAD, 10 runs (279 atoms): 645 to 2,019 s each on 16 vCPUs (AMD EPYC, Intel Xeon).", "r²SCAN relaxation of the stack in the DFT code, 10 runs (369 atoms): 510 to 1,086 s each on 16 vCPUs (AMD EPYC, Intel Xeon)."]}